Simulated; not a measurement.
{"formula": "Cu4Zr7S16", "space_group": "R3m", "property": "point defect", "of": {"defect": "interstitial Cu"}, "method": {"name": "DD-RSH-CAM supercell at one k-point, with the atoms held where r²SCAN left them after a search in PBEsol, and corrected for its size", "program": "VASP 6.6.1, with our DFT code for the band gap and the permittivities, and pydefect 0.10.1 for the correction"}, "notes": ["Charges from +3 to −1 were calculated, in a supercell of 81 atoms whose images lie 12.7 Å apart. There, at one mean-value k-point, away from Γ, VASP relaxed nine defect structures with PBEsol, and then, with r²SCAN, the best at each charge that the defect held. A relaxation stops, often at its first step in the second functional, once it is predicted to gain under 4 meV more in the first or 8 meV in the second, and that gain is counted. One that runs out of steps may have up to 50 meV left. The size correction (after Kumagai and Oba) uses a static permittivity of 18 to 30 by axis, from our DFT code's perturbation theory with r²SCAN. That functional gives this crystal a direct gap of only 0.46 eV, so the permittivity is a rough one, from a coarse k-mesh that avoids the points of high symmetry.", "Where Cu has a partly filled d or f shell, its levels are less sure, since its structures and spins come from semilocal functionals, and a hybrid too can misplace such a shell.", "Only its likeliest places were calculated, so a lower one may have been missed. Only the nearest neighbours are listed, so longer bonds may be left out.", "A shallow level's depth isn't the hybrid's own, since the model takes its mass and permittivity from the study in r²SCAN.", "The remaining notes are on the crystal's structure and ground state.", "r²SCAN puts Cu's and Ag's filled d levels too high, so such a compound's gap is typically 0.6 to 1.1 eV too narrow, and can close."], "caution": "Some of these results are doubtful; see the notes after them.", "values": {"host_band_gap_eV": 1.32, "stable_charges": [1, 0], "transition_levels": [{"charges": "+1/0", "above_valence_band_eV": 1.32, "below_conduction_band_eV": 0.0, "kind": "shallow donor"}]}, "structure": {"cell": {"a": 7.424, "c": 35.788}, "sites": [["Cu", "3a", 0, 0, 0], ["Cu", "3a", 0, 0, 0.119], ["Cu", "3a", 0, 0, 0.2866], ["Cu", "3a", 0, 0, 0.6202], ["Zr", "3a", 0, 0, 0.8099], ["Zr", "9b", 0.1616, 0.8384, 0.3891], ["Zr", "9b", 0.1676, 0.8324, 0.8931], ["S", "3a", 0, 0, 0.1845], ["S", "3a", 0, 0, 0.4304], ["S", "3a", 0, 0, 0.6838], ["S", "3a", 0, 0, 0.9341], ["S", "9b", 0.1612, 0.8388, 0.7658], ["S", "9b", 0.1678, 0.8322, 0.2642], ["S", "9b", 0.1694, 0.8306, 0.0176], ["S", "9b", 0.1743, 0.8257, 0.5178]], "relaxed_in": "r²SCAN", "starting_structure": "a guess, made by putting other elements into another crystal's structure, and relaxing or resizing it with learned potentials"}, "ground_state": {"method": "r²SCAN", "program": "our DFT code", "energy_above_hull_meV_per_atom": 0, "magnetic_order": "none"}, "notes_on_the_results": {"notes": ["Those differ slightly, which adds to the error of any difference between the runs, and can by itself fail a check.", "VASP then ran DD-RSH-CAM on two of the defect's structures and on the perfect cell, with the atoms held. Those are the states that were stable in r²SCAN or might become so, with any other spin that lay lowest in PBEsol but that neither of the two could hold, and the hybrid hasn't tested any other charge. The valence-band top is the perfect cell's highest level, moved by r²SCAN's step from its k-point to the true top, and the gap of 1.3 eV is DD-RSH-CAM's by our DFT code. DD-RSH-CAM's share of exact exchange falls from 100% at short range to 10% at long range, which is the inverse of the crystal's electronic permittivity, and is half way between at 0.4 Å. Where a band edge is made of d levels whose shell isn't full, DD-RSH-CAM's gap can be far too wide: by 1 to 3 eV in the monoxides from MnO to NiO (Liu et al., 2020, J. Phys.: Condens. Matter 32, 015502). In our tests it is 0.7 eV too wide in TiO₂, whose shell is empty, and in LiCoO₂, whose cobalt has no moment, it is 6.5 eV where HSE06 gives 4.2. In our tests DD-RSH-CAM gives Cu₂O its measured gap, but makes those of CuCl, CuBr and CuI 0.5 to 0.8 eV too wide.", "As the Fermi level rises through the gap, the defect's charge goes from +1 to 0. (+1/0) is shallow: no deeper state of its electron was found, and a hydrogen-like model with a calculated band mass of 0.37 free-electron masses binds it by under 0.01 eV. No negative state was found to be stable in the gap.", "Counting from the valence-band top, the study from r²SCAN's energies, in HSE06's gap of 1.1 eV, has (+1/0) shallow, under 0.01 eV from the conduction-band bottom by a hydrogen-like model.", "At a charge of +1, it has 4 S at 2.31 Å.", "In DD-RSH-CAM some of the charge is in a band at a charge of 0, so that state is left out.", "These further numbers aren't settled. A state at a charge of 0 isn't counted, since some of the charge is in a band. If it is counted, then by DD-RSH-CAM's own states, at +1 and 0, (+1/0) lies 0.24 eV inside the conduction band. The energy of so spread an electron depends on the cell. At its one k-point, the perfect crystal's lowest empty level lies 0.41 eV above the conduction-band bottom, and the electron gains up to 0.15 eV by exchange with itself."], "on_the_method": {"known_error": "This sort of defect wasn't checked systematically, but donors' levels deeper than 0.1 eV were 0.4 eV from measured ones on average, and anion vacancies' 0.2 eV."}}, "run_times": {"this_property": ["Our DFT code, r²SCAN DFPT permittivity and Born charges with their ground state (27 atoms, 108 k-points, further k-points of its own for the field's response): 7.3 min on 16 vCPUs (Intel Xeon).", "Our DFT code, RPA@r²SCAN dielectric matrix at one q-point with its ground state (27 atoms, 4 k-points, 2,375 empty bands, 100 eV screening cutoff): 3.8 min on 16 vCPUs (Intel Xeon).", "Our DFT code, DD-RSH-CAM single point (27 atoms, 32 k-points): 4.7 min on 32 vCPUs (Intel Xeon).", "Our DFT code, r²SCAN single point (27 atoms, 25 k-points): 12 s on 4 vCPUs (AMD EPYC).", "Our DFT code, HSE06 single point (27 atoms, 32 k-points): 97 s on 32 vCPUs (Intel Xeon).", "Our DFT code, r²SCAN single point with band energies (27 atoms, 32 k-points, bands at 4 k-points): 12 s on 4 vCPUs (AMD EPYC).", "Our DFT code, r²SCAN DFPT permittivity and Born charges with their ground state (27 atoms, 25 k-points): 15 min on 16 vCPUs (AMD EPYC).", "Our DFT code, r²SCAN DFPT Γ-point phonons with their ground state (27 atoms, 25 k-points): 4.1 h on 16 vCPUs (Intel Xeon).", "pydefect, finite-size charge corrections, 10 runs: 2 to 3 s each on 4 vCPUs (AMD EPYC), summing to 22 s.", "Its runs, timed or not, include those on the perfect crystal, and the semilocal search for the defect's structures."]}}